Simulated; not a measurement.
{"formula": "BaHfGe2O7", "space_group": "C2", "property": "piezoelectric response", "method": {"name": "r²SCAN, from the Berry phases and stresses of strained cells, the Born charges and the vibrations at Γ, at 0 K", "program": "dft", "known_error": "In our tests of r²SCAN on three crystals like wurtzite, d₃₃ was 2 to 20% from the measured one, and a soft crystal's coefficients, or those whose electrons' and atoms' parts largely cancel, can be much further off."}, "notes": ["The coefficients are the independent ones of one domain, in Voigt's notation, with x along a and y in the plane of a and b. e is for a held strain, and d for a free crystal. Both change sign in the inverted crystal.", "The values leave out spin–orbit coupling.", "The remaining notes are on the crystal's structure and ground state.", "The gap in r²SCAN is typically 20 to 30% too narrow, by our tests."], "structure": {"cell": {"a": 7.376, "b": 8.92, "c": 4.867, "beta": 99.07}, "sites": [["Ba", "2a", 0, 0, 0], ["Hf", "2a", 0, 0.5867, 0], ["Ge", "4c", 0.2142, 0.2646, 0.4328], ["O", "2b", 0, 0.1857, 0.5], ["O", "4c", 0.1346, 0.7647, 0.2578], ["O", "4c", 0.1658, 0.4292, 0.2378], ["O", "4c", 0.2045, 0.6263, 0.7727]], "relaxed_in": "r²SCAN", "starting_structure": "a calculated one from the Alexandria database"}, "values": {"largest_longitudinal_e_C_per_m2": 0.42, "largest_longitudinal_d_pC_per_N": 4.9, "largest_shear_d_pC_per_N": 14.7, "size_of_hydrostatic_d_pC_per_N": 3.6, "largest_longitudinal_g_mV_m_per_N": 42.4, "largest_thickness_coupling_k2_percent": 1.5, "largest_shear_thickness_coupling_k2_percent": 5.2, "largest_clamped_film_e31f_C_per_m2": 0.85, "largest_harvesting_figure_GPa": 4.8, "e_C_per_m2": {"e14": -0.01, "e16": 0.5, "e21": -0.19, "e22": -0.42, "e23": -0.35, "e25": 0.02, "e34": -0.12, "e36": -0.33}, "d_pC_per_N": {"d14": -3.0, "d16": 12.8, "d21": 0.3, "d22": -3.8, "d23": -0.1, "d25": 2.3, "d34": 0.2, "d36": -7.6}, "elastic_constants_GPa": {"C11": 246, "C12": 64.8, "C13": 89.3, "C22": 136, "C23": 106, "C33": 186, "C44": 81.7, "C55": 76.7, "C66": 43.7, "C15": -1.6, "C25": 39.1, "C35": 20.3, "C46": 18.9}}, "ground_state": {"method": "r²SCAN", "program": "dft", "energy_above_hull_meV_per_atom": 49, "magnetic_order": "none"}, "notes_on_the_results": {"notes": ["The longitudinal e is largest in size along (x, y, z) = (0.06, 0.95, 0.30), at −0.42 C/m². Of that, +0.03 comes from the electrons with the atoms held, and −0.45 from the atoms' shifts, to which the vibration at 108 cm⁻¹ (44% Ba, 26% O, 16% Hf and 13% Ge, by kinetic energy) gives −0.36.", "A plate's most nearly longitudinal thickness vibration has a coupling k² of up to 1.5%, with the plate's normal along b. Along it, the static permittivity with the cell held is 9.8, and the stiffness against stretching is 136 GPa. A shear thickness vibration's k² is up to 5.2%, with the normal along (x, y, z) = (−0.97, 0.00, 0.25). Its motion is along (x, y, z) = (0.00, 1.00, 0.00), with an e of 0.54 C/m² in size and a stiffness at zero field of 36.9 GPa. The static permittivity along that normal is 16.4.", "In a film that its substrate holds in the plane, the transverse coefficient e₃₁,f, which is the charge on its faces for a stretch in the plane, is up to 0.85 C/m² in size, with the film's normal along (x, y, z) = (−0.79, 0.37, 0.49). With that normal, e₃₁,f is −0.85 C/m² for a stretch along (x, y, z) = (0.58, 0.72, 0.39), against −0.20 for one across that. Of the −0.85, −0.12 comes from the electrons with the atoms held, and −0.73 from the atoms' shifts, to which the vibration at 44 cm⁻¹ (56% Ba, 22% O and 17% Hf, by kinetic energy) gives −0.59. The harvesting figure e₃₁,f²/ε is up to 4.8 GPa, with the normal along (x, y, z) = (−0.79, 0.45, 0.41), where e₃₁,f is 0.83 C/m² in size and the film's relative permittivity is 16.3.", "In size, the largest longitudinal d is 4.9 pC/N, along (x, y, z) = (−0.82, 0.51, 0.24). The largest voltage coefficient g of a plate with electrodes on its faces, which is d over the free crystal's permittivity, both along its normal, is 42.4 mV m/N, along b. The largest shear coefficient of any cut is 14.7 pC/N in size, with the field along (x, y, z) = (−0.94, 0.00, 0.34), and the shear in a plane that contains the field. The hydrostatic coefficient, which is the polarisation that an equal pressure on all sides gives, is 3.6 pC/N in size. For a field along the polar axis, in whichever sense gives the larger result, the least of the three principal strain coefficients is −1.2 pC/N."]}, "run_times": {"this_property": ["r²SCAN DFPT Γ-point phonons, permittivity and Born charges with their ground state (11 atoms, 64 k-points, further k-points of its own for the field's response): 61 s on 16 vCPUs (Intel Xeon).", "r²SCAN single point with Berry-phase polarisation, 9 runs (11 atoms, 5×5×5 k-mesh): 21 to 63 s each on 4 vCPUs (Intel Xeon), summing to 4.4 min.", "Together these used 34 vCPU-minutes."]}}